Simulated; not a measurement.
{"formula": "RbCo2MnBr8", "space_group": "R-3", "property": "magnetic ground state among collinear orders", "method": {"name": "r²SCAN+U+rVV10 (U = 2.3 eV on Co and 1.7 eV on Mn)", "program": "dft", "known_error": "On oxides and halides with a U in our tests, it told rightly whether a magnet has a net moment or is an antiferromagnet in 158 of 184, missed measured ordered moments by 0.3 μB on average, and gave an order to 10 of 11 that really have none. Its competing phases and elements may have used any of our builds. Put on one zero, their energies agreed within 0.13 meV per atom in nine of ten, but about one magnetic run in fifty ended in another state."}, "notes": ["The moments are spins alone, and a site's is that within a sphere whose radius is about 0.4 of its atom's shortest bond.", "A label such as Br1 counts that element's sites, in the structure's order."], "caution": "Some of these results are doubtful; see the notes after them.", "structure": {"cell": {"a": 6.533, "c": 28.152}, "sites": [["Rb", "3a", 0, 0, 0], ["Co", "6c", 0, 0, 0.2449], ["Mn", "3b", 0, 0, 0.5], ["Br", "6c", 0, 0, 0.3288], ["Br", "18f", 0.024, 0.3369, 0.5546]], "relaxed_in": "r²SCAN+U+rVV10 (U = 2.3 eV on Co and 1.7 eV on Mn)", "starting_structure": "a calculated one from the Alexandria database"}, "values": {"magnetic_order": "ferrimagnetic", "kind_of_order_is_decided_in_this_method": true, "net_moment_μB_per_formula_unit": 2.0, "magnetisation_T": 0.067, "site_moments_μB": {"Co": 2.61, "Mn": -4.34, "Br1": 0.14, "Br2": 0.07}, "spin_polarisation_at_fermi_level_percent": -96, "whole_band_gap_of_the_insulating_spin_eV": 3.81, "list_of_orders": [{"order": "the ground state's order (spins opposed in all of the Co–Mn pairs at 4.37 Å and none of the Co–Co pairs at 6.25 Å)", "energy_meV_per_magnetic_atom": -21}, {"order": "spins opposed in all of the Co–Mn pairs at 4.37 Å and all of the Co–Co pairs at 6.25 Å", "energy_meV_per_magnetic_atom": -16.8}, {"order": "spins opposed in half of the Co–Mn pairs at 4.37 Å and all of the Co–Co pairs at 6.25 Å", "energy_meV_per_magnetic_atom": -12.5}, {"order": "parallel spins", "energy_meV_per_magnetic_atom": 0}]}, "ground_state": {"method": "r²SCAN+U+rVV10", "program": "dft", "energy_above_hull_meV_per_atom": 87}, "notes_on_the_results": {"notes": ["By their coarse meshes of k-points, the list's energies can be several meV off.", "The polarisation is averaged over about 0.1 eV, and is negative since it favours the minority spin.", "Spins are opposed in all of the Co–Mn pairs at 4.37 Å and in none of the Co–Co pairs at 5.80 Å.", "This is the lowest state found from 14 collinear starts. The list's distances and energies, per Co or Mn atom, are from rougher runs with fewer k-points, on the structure relaxed from parallel spins. With the full k-points, and relaxed only where that promised a gain, this state lies 21 meV per Co or Mn atom below parallel spins. Relaxing this order promised next to no gain, so its structure is the one to which the parallel start relaxed. The list leaves out further states, from −8.6 up.", "The electrons with a U may settle in several states, and this is the lowest that a search found in this cell.", "The ground state's Fermi level lies about 0.2 eV below a gap of about 2.6 eV, with 1 hole between them for every 12 atoms. It is a half-metal, with its gap in the majority spin.", "The crystal comes out as a metal with its U, which suits insulators: a U favours moments, and an order of charges or orbitals that would open a gap can be missed."]}}